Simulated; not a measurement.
{"formula": "C14H15BrN2O", "space_group": "P-1", "property": "orbital make-up of the electronic states", "method": {"name": "r²SCAN+rVV10, with Löwdin's projections of the states", "program": "our DFT code", "known_error": "In our tests on 61 crystals, our DFT code and VASP agreed within 0.05 eV on a centre and 1 point on a share nine times in ten, but another choice of orbitals often changes a share by 10 to 60% of itself, and typically moves a centre by 0.1 eV, or by 0.3 for an early metal's d and 0.7 for a metal's p."}, "notes": ["Our DFT code projects the states on free atoms' orbitals, made orthogonal by Löwdin's method, and our own script averages over energy, so counts and shares are approximate.", "A shell's centre is the mean energy of the middle 80% of its filled states, over all its element's atoms, and its marks are the means around their 10% and 90% points. Its count includes its share of the bonds, so a formally empty shell has one too.", "Energies are from the valence-band top, and states are counted down to −12 eV. A shell may have gaps between its marks, so its centre is a mean and needn't be a level. Weight in a distant band can pull a mark far out, and the centre too.", "The shares of the highest filled and the lowest empty state are means over any states that are degenerate with them. Those within 0.3 eV can differ, since a flatter band nearby can outweigh that state.", "The rest of the states lies in shells that aren't named, such as most elements' outer s, or in no orbital, as between the atoms.", "These states are calculated without spin–orbit coupling, which would split Br 4p.", "The remaining notes are on the crystal's structure and ground state.", "In a crystal of molecules, the gap in r²SCAN+rVV10 was typically 35 to 45% narrower than by G₀W₀ in our tests."], "caution": "Some of these results are doubtful; see the notes after them.", "values": {"filled_shells": {"C 2p": {"electrons_per_atom": 2.8, "centre_eV": -5.22, "lower_mark_eV": -9.4, "upper_mark_eV": -1.6}, "H 1s": {"electrons_per_atom": 0.7, "centre_eV": -5.72, "lower_mark_eV": -10.0, "upper_mark_eV": -2.9}, "O 2p": {"electrons_per_atom": 4.7, "centre_eV": -3.0, "lower_mark_eV": -6.6, "upper_mark_eV": -0.7}, "N 2p": {"electrons_per_atom": 3.3, "centre_eV": -5.48, "lower_mark_eV": -10.6, "upper_mark_eV": -0.7}, "Br 4p": {"electrons_per_atom": 5.0, "centre_eV": -3.16, "lower_mark_eV": -6.5, "upper_mark_eV": -1.6}}, "shares_within_0.3_eV_of_the_valence_band_top_percent": {"C 2p": 71, "N 2p": 11, "O 2p": 10, "Br 4p": 5, "H 1s": 2, "the rest": 1}, "shares_within_0.3_eV_of_the_conduction_band_bottom_percent": {"C 2p": 82, "N 2p": 5, "O 2p": 3, "Br 4p": 3, "H 1s": 2, "the rest": 6}, "shares_of_the_highest_filled_state_percent": {"C 2p": 75, "O 2p": 11, "Br 4p": 6, "N 2p": 6, "H 1s": 1, "the rest": 1}, "shares_of_the_lowest_empty_state_percent": {"C 2p": 84, "N 2p": 5, "Br 4p": 2, "O 2p": 2, "H 1s": 1, "the rest": 6}}, "structure": {"cell": {"a": 7.057, "b": 9.321, "c": 10.123, "alpha": 97.9, "beta": 98.76, "gamma": 108.62}, "sites": [["C", "2i", -0.0056, 0.4912, 0.1713], ["C", "2i", 0.0229, 0.3508, 0.1692], ["C", "2i", 0.0259, 0.8544, 0.229], ["C", "2i", 0.0746, 0.6045, 0.2905], ["C", "2i", 0.0862, 0.7618, 0.3233], ["C", "2i", 0.1284, 0.3201, 0.2852], ["C", "2i", 0.1859, 0.5737, 0.4056], ["C", "2i", 0.2016, 0.8173, 0.4542], ["C", "2i", 0.2111, 0.4312, 0.4046], ["C", "2i", 0.2349, 0.1154, 0.9417], ["C", "2i", 0.341, 0.3239, 0.8186], ["C", "2i", 0.3767, 0.7243, 0.6414], ["C", "2i", 0.457, 0.2153, 1.0016], ["C", "2i", 0.4736, 0.7125, 0.1173], ["H", "2i", 0.0382, 0.7377, 0.9233], ["H", "2i", 0.0849, 0.4848, 0.9186], ["H", "2i", 0.1447, 0.2079, 0.2808], ["H", "2i", 0.1415, 0.0969, 0.0181], ["H", "2i", 0.221, 0.0017, 0.8857], ["H", "2i", 0.2928, 0.4068, 0.4935], ["H", "2i", 0.2819, 0.7305, 0.716], ["H", "2i", 0.3257, 0.3222, 0.7093], ["H", "2i", 0.3481, 0.4382, 0.8679], ["H", "2i", 0.3371, 0.6092, 0.0875], ["H", "2i", 0.4418, 0.7963, 0.1893], ["H", "2i", 0.4238, 0.6244, 0.6456], ["H", "2i", 0.4524, 0.8513, 0.9601], ["H", "2i", 0.5129, 0.8283, 0.6653], ["H", "2i", 0.464, 0.3047, 0.0866], ["O", "2i", 0.1506, 0.9763, 0.2145], ["N", "2i", 0.1674, 0.2023, 0.8455], ["N", "2i", 0.2613, 0.7064, 0.5052], ["Br", "2i", 0.2696, 0.0119, 0.5623]], "relaxed_in": "r²SCAN+rVV10", "starting_structure": "a measured one from the Crystallography Open Database"}, "ground_state": {"method": "r²SCAN+rVV10", "program": "our DFT code", "energy_above_hull_meV_per_atom": 207, "magnetic_order": "none"}, "notes_on_the_results": {"notes": ["What a shell has below the lowest energy that is counted, as in the 2s bands of N, O and F, is left out, so its count can be short. That limit may run through a band here, so the marks and centres of N 2p may depend on it.", "The remaining notes are on the crystal's structure and ground state.", "Its volume ends 6% smaller than in the measured structure from which it began. The calculation leaves out thermal and zero-point expansion."]}, "run_times": {"this_property": ["Our DFT code, r²SCAN+rVV10 single point with density of states (66 atoms, 36 k-points, 378-point k-mesh for the density of states): 6.7 min on 16 vCPUs (Intel Xeon)."]}}